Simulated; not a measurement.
{"formula": "La5Au2Sn", "space_group": "I4/mcm", "property": "electric field gradients and quadrupole couplings", "method": {"name": "r²SCAN", "program": "dft", "known_error": "These runs use the DFT code's usual PAW data, as the ground state did."}, "notes": ["The gradients are for atoms at rest. Vzz is the tensor's principal value of largest size. A coupling is the size of eQVzz/h, for the isotope's tabulated quadrupole moment Q (Stone, IAEA, INDC(NDS)-0833, 2021). A site's number counts its element's sites in the structure's order.", "Spin–orbit coupling is left out, which can move the gradients at and beside Au and Sn. In our tests it moved some heavy elements' by next to nothing, and Bi's in Bi₂Se₃ by over half.", "The gradients are those of the magnetic state, whose order, uneven filling of the orbitals or slight distortion can give a site a gradient or an asymmetry that the structure's symmetry forbids. Where it makes a site's atoms differ, the largest is given. An NQR line leaves out the hyperfine field of that order, which would split it."], "caution": "Some of these results are doubtful; see the notes after them.", "values": {"sites": {"La1": {"Vzz_1e21_V_per_m2": -1.74, "asymmetry": 0.0, "isotope": "139La", "quadrupole_coupling_size_MHz": 8.66, "highest_NQR_line_MHz": 1.86}, "La2": {"Vzz_1e21_V_per_m2": 5.77, "asymmetry": 0.71, "isotope": "139La", "quadrupole_coupling_size_MHz": 28.7, "highest_NQR_line_MHz": 5.83}, "Au": {"Vzz_1e21_V_per_m2": 8.52, "asymmetry": 0.64, "Vzz_axis": "along c", "isotope": "197Au", "quadrupole_coupling_size_MHz": 113, "highest_NQR_line_MHz": 60.1}, "Sn": {"Vzz_1e21_V_per_m2": -5.81, "asymmetry": 0.0}}}, "structure": {"cell": {"a": 8.451, "c": 13.936}, "sites": [["La", "4c", 0, 0, 0], ["La", "16l", 0.1587, 0.6587, 0.1444], ["Au", "8h", 0.3655, 0.8655, 0], ["Sn", "4a", 0, 0, 0.25]], "relaxed_in": "r²SCAN", "starting_structure": "a calculated one from the Alexandria database"}, "ground_state": {"method": "r²SCAN", "program": "dft", "energy_above_hull_meV_per_atom": 14, "magnetic_order": "ferromagnetic"}, "notes_on_the_results": {"notes": ["By Löwdin's projections in the DFT code, Au's d orbitals hold 9.53 electrons, and dxy + dx²−y² − (dxz + dyz)/2 − dz² is −0.02, with z along the axis of Vzz. These counts move charge from anions to cations, so they compare only between sites with like neighbours, and to about 0.03 electron. A positive imbalance makes Vzz more positive, but uneven p orbitals, which aren't counted, often outweigh it.", "The gradient at Au is less sure than the known error says. Those of linear gold(I) were 11 to 38% too small, and those of square-planar gold(III) up to 1.9 mm/s off, most of all where the measured one is near zero.", "At La1, La2 and Sn, a coarser mesh of k-points may change the gradient by up to a quarter, or by 0.04 × 10²¹ V/m² where it is small.", "The remaining notes are on the crystal's structure and ground state.", "DFT often gives a metal weak moments that the real one lacks, so this one's may not be real."]}, "run_times": {"this_property": ["r²SCAN single point with electric field gradients (16 atoms, 432 k-points, spin-polarised): 5.7 min on 16 vCPUs (Intel Xeon).", "r²SCAN single point with electric field gradients on a coarser k-mesh as a check (16 atoms, 200 k-points, spin-polarised): 3.2 min on 4 vCPUs (Intel Xeon).", "r²SCAN single point (16 atoms, 200 k-points, spin-polarised): 62 s on 16 vCPUs (AMD EPYC).", "Together these used 2.0 vCPU-hours."]}}